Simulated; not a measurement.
{"material": "A free film of monoclinic (P2₁/c) HfO2 with (011) faces, 8 layers of cations thick, at its crystal's own lattice, with 2 × (O replaced by 2 F) on each face of the cell", "series": ["A free film of monoclinic (P2₁/c) HfO2 with (011) faces, 8 layers of cations thick, at its crystal's own lattice, with both faces ended alike. What changes is the ending.", "A free film of monoclinic (P2₁/c) HfO2 with (011) faces, 8 layers of cations thick, at its crystal's own lattice, with n × (O replaced by 2 F) on each face of the cell. What changes is the number n.", "A free film of a compound in the phase monoclinic (P2₁/c) with (011) faces, 8 layers of cations thick, at its crystal's own lattice, with 2 × (O replaced by 2 F) on each face of the cell. What changes is the compound.", "A free film of HfO2 with faces that come from the fluorite cube's {110}, 8 layers of cations thick, at its crystal's own lattice, with 2 × (O replaced by 2 F) on each face of the cell. What changes is the phase and its face."], "method": "Plane-wave PAW DFT in VASP 6.6.1, with static nuclei and a 600 eV cutoff, on a neutral periodic film of Hf16O28F8 with 14 Å of vacuum and a dipole correction. It was cut from the crystal's r²SCAN+rVV10 structure (indexed on a cell of 5.087, 5.183 and 5.249 Å at 90.0°, 99.3° and 90.0°), with a face of 5.087 × 7.377 Å at 83.4°. Energies are on a 3×1 k-mesh that is shifted off Γ. Levels are on a 2×2 one with Γ, which can miss a band's edge, and so are HSE06's energies, as differences from r²SCAN+rVV10's. One-shot HSE06 is HSE06's energy and levels on r²SCAN+rVV10's orbitals, without self-consistency. There is no vibrational energy, substrate or electrode. The learned potential PET-MAD, with an electrostatic term of ours, relaxed 1038 arrangements of a face on 3 cuts of the crystal, with the inside held, and then 60 whole films. With its steps, r²SCAN+rVV10 relaxed 2 structures, and this is the lowest that keeps the phase. The others ended +0.21 eV from it. No larger cell was searched, and no other phase unless the film fell into it. Every atom was free, with no symmetry. The other functionals' values are single points on that structure and on its crystal's. By our own marks, a film keeps its phase if at most a twentieth of its middle layers' bonds break, as few are new, and as vectors they lie within 0.42 Å of the crystal's on average. A bond that moves by over 1.2 Å counts as broken.", "known_errors": ["We have no measured energy for this sort of ending.", "The crystals' ionisation energies in HSE06, one-shot or self-consistent, against 9 from photoemission on oxides and GaN: 7% off on average (our mark is 10%), and 3 are too large in size; the changes between them are 71% off (mark 50%), and 24 of 27 go the right way. This missed our marks.", "A search with twice the effort, from another seed, found a lower form, by over 0.02 J/m², in 3 of 34 films with an ending or moved ions that keep their phase. The largest gain was 0.09 J/m², or 8% of their mean surface energy.", "The records give the forms so found, but a film with no such start may have missed as much.", "In PBEsol, Quantum ESPRESSO's energies for each area differ from VASP's by 1.1% on average, in 82 of our bare films.", "On average over the 348 of our bare HfO2 films that had both, one-shot HSE06 differs from self-consistent HSE06 by 0.3% in the energy for each area, +0.05 eV (+0.6%) in the ionisation energy and +0.13 eV (+2.5%) in the gap.", "Another code, our DFT code, with its own PAW files, puts the polar, antipolar and tetragonal crystals' r²SCAN+rVV10 energies over the monoclinic's within 2.1 meV per cation of VASP's, and within 3.5%."], "thickness_at_the_crystal's_density_nm": 1.47, "r²SCAN+rVV10_phase": "Of the 78 bonds that its middle has as cut, it has broken 0, and it has made 0 new. As vectors they lie 0.07 Å from the crystal's. The coordination there is 6.7. So it keeps its phase.", "energies": {"about": "The film's energy over that of its crystal and the gases, for the area of its two faces, so it's their mean. The cell takes up 8 HF and gives off 4 H2O, as free molecules at 0 K.", "surface_energy_J_per_m2": {"r²SCAN+rVV10": -0.311, "r²SCAN": -0.507, "PBEsol": -0.398, "LDA": -0.376, "one-shot HSE06": -0.482}, "the_compound's_usual_phase": "monoclinic (P2₁/c)", "the_film's_energy_over_that_phase's_crystal_and_the_gases_meV_per_cation": {"r²SCAN+rVV10": -90.5, "r²SCAN": -147.3, "PBEsol": -115.7, "LDA": -109.4, "one-shot HSE06": -140.2}, "coverage": "5.37 × (O replaced by 2 F) per nm²", "energy_of_the_change_from_the_bare_film_eV": {"for": "each (O replaced by 2 F)", "r²SCAN+rVV10": -2.67, "r²SCAN": -2.627, "PBEsol": -2.364, "LDA": -2.569, "one-shot HSE06": -2.439, "methods_agree_on_the_sign": "yes"}}, "r²SCAN+rVV10_stress": {"about": "The film's stress beyond its crystal's, as the mean of its two faces. It's positive where a face would shrink, and x is along the cell's first axis.", "surface_stress_N_per_m": {"xx": -1.12, "yy": 0.39, "xy": 0.84}}, "levels_eV": {"the_top's_vacuum_over_the_bottom's": {"r²SCAN+rVV10": 0.0, "r²SCAN": 0.0, "PBEsol": 0.0, "LDA": 0.0}, "about_the_edges": "Against the vacuum beside each face. The film's own edges are its last filled and first empty levels, wherever in the film they lie. The crystal's edges are those of the bulk, placed by the mean potential at the middle layers' cations, so they leave out surface states and confinement.", "the_film's_own_edges": {"r²SCAN+rVV10": {"top": {"ionisation_energy": 9.77, "electron_affinity": 5.07}, "bottom": {"ionisation_energy": 9.77, "electron_affinity": 5.08}, "gap": 4.7}, "one-shot HSE06": {"top": {"ionisation_energy": 10.51, "electron_affinity": 4.61}, "bottom": {"ionisation_energy": 10.51, "electron_affinity": 4.61}, "gap": 5.9}}, "the_crystal's_edges": {"r²SCAN+rVV10": {"top": {"ionisation_energy": 9.76, "electron_affinity": 5.2}, "bottom": {"ionisation_energy": 9.76, "electron_affinity": 5.2}, "gap": 4.56}, "one-shot HSE06": {"top": {"ionisation_energy": 10.49, "electron_affinity": 4.74}, "bottom": {"ionisation_energy": 10.5, "electron_affinity": 4.74}, "gap": 5.75}}, "change_in_the_crystal's_ionisation_energy_from_the_bare_film_as_the_faces'_mean": {"r²SCAN+rVV10": 3.4, "one-shot HSE06": 3.39, "methods_agree_on_the_sign": "yes"}}, "r²SCAN+rVV10_structure": {"about": "Coordinations are Hoppe's effective ones, with their weighted bond lengths. An anion's charge is Bader's, with its hydrogens'. A face's anions are those down to 1.2 Å under its outer layer of cations.", "space_group_within_0.05_A": "P-1", "its_cut_leaves_two_like_faces": true, "the_crystal": {"coordination": 6.8, "bond_A": 2.125, "bader_charge_e": 2.65, "anions": ["4 O on 3 cations at 2.08 Å, -1.30 e", "4 O on 4 cations at 2.19 Å, -1.35 e"]}, "layers_of_cations_from_the_top": {"coordination": [5.7, 6.7, 6.6, 6.7, 6.7, 6.6, 6.7, 5.7], "bond_A": [2.053, 2.112, 2.121, 2.123, 2.122, 2.121, 2.112, 2.053], "bader_charge_e": [2.7, 2.67, 2.65, 2.65, 2.65, 2.65, 2.67, 2.7]}, "spacings_between_them_A": [1.566, 2.117, 1.554, 2.132, 1.554, 2.118, 1.566], "their_changes_from_the_crystal's_percent": [2.8, -1.1, 2.0, -0.4, 2.0, -1.1, 2.8], "each_face's_anions_and_any_foreign_ones_inside": {"top": ["2 F on 1 cation at 1.89 Å, -0.66 e", "1 F on 2 cations at 2.08 Å, -0.73 e", "1 F on 3 cations at 2.24 Å, -0.78 e", "3 O on 3 cations at 2.08 Å, -1.30 e"], "bottom": ["2 F on 1 cation at 1.89 Å, -0.66 e", "1 F on 2 cations at 2.09 Å, -0.73 e", "1 F on 3 cations at 2.24 Å, -0.78 e", "3 O on 3 cations at 2.08 Å, -1.30 e"]}, "cell_A": [[5.087, 0.0, 0.0], [0.849, 7.328, 0.0], [0.0, 0.0, 30.4]], "fractional_positions": {"F": "0.5132 0.9220 0.7705; 0.6550 0.3550 0.7664; 0.2349 0.5046 0.7194; 0.8732 0.1026 0.7135; 0.0434 0.4091 0.2866; 0.6814 0.0071 0.2807; 0.2578 0.1558 0.2337; 0.4006 0.5910 0.2295", "Hf": "0.5853 0.9043 0.7098; 0.6047 0.3798 0.7050; 0.0608 0.6254 0.6613; 0.0898 0.0861 0.6504; 0.6663 0.4186 0.5921; 0.6837 0.8778 0.5803; 0.1530 0.1302 0.5398; 0.1613 0.5870 0.5304; 0.7553 0.9246 0.4697; 0.7636 0.3813 0.4603; 0.2329 0.6338 0.4198; 0.2502 0.0929 0.4080; 0.8267 0.4256 0.3496; 0.8556 0.8862 0.3388; 0.3116 0.1319 0.2951; 0.3311 0.6074 0.2903", "O": "0.7473 0.6390 0.7050; 0.4070 0.1586 0.6857; 0.2548 0.8394 0.6818; 0.9071 0.3561 0.6547; 0.8131 0.8877 0.6464; 0.4210 0.4902 0.6427; 0.3257 0.0092 0.5995; 0.9430 0.6186 0.5948; 0.8488 0.1442 0.5888; 0.4849 0.6647 0.5623; 0.3479 0.3421 0.5589; 0.9916 0.8645 0.5320; 0.8867 0.3870 0.5267; 0.5155 0.9995 0.5215; 0.4011 0.5122 0.4786; 0.0298 0.1245 0.4733; 0.9250 0.6471 0.4681; 0.5686 0.1695 0.4412; 0.4318 0.8469 0.4377; 0.0678 0.3674 0.4113; 0.9737 0.8930 0.4053; 0.5908 0.5023 0.4006; 0.4956 0.0217 0.3574; 0.1035 0.6238 0.3536; 0.0094 0.1556 0.3454; 0.6618 0.6722 0.3182; 0.5099 0.3530 0.3142; 0.1693 0.8727 0.2952"}}, "run_times": ["a crystal's r²SCAN+rVV10 relaxation in VASP, with steps from PET-MAD (12 atoms): 473 s on 16 vCPUs (AMD EPYC).", "a search of the faces with the learned potential PET-MAD, 8 runs (48 to 52 atoms): 98 to 204 s each on 16 vCPUs (AMD EPYC, Intel Xeon).", "a film's r²SCAN+rVV10 relaxation in VASP, with steps from PET-MAD, 3 runs (48 to 52 atoms): 456 to 1,257 s each on 16 vCPUs (AMD EPYC, Intel Xeon).", "relaxations with the learned potential PET-MAD, 6 runs (48 to 52 atoms): 19 to 37 s each on 8 vCPUs (AMD EPYC, Intel Xeon).", "a film's single points in VASP, in r²SCAN+rVV10, r²SCAN, PBEsol and the LDA, with Bader's charges by critic2, 2 runs (48 to 52 atoms): 907 to 1,368 s each on 16 vCPUs (AMD EPYC, Intel Xeon).", "a film's one-shot HSE06 single point in VASP, after one in r²SCAN+rVV10, 2 runs (48 to 52 atoms): 457 to 819 s each on 16 vCPUs (AMD EPYC, Intel Xeon).", "a crystal's single points in VASP, in r²SCAN+rVV10, r²SCAN, PBEsol and the LDA, with Bader's charges by critic2 (12 atoms): 224 s on 8 vCPUs (AMD EPYC).", "a crystal's one-shot HSE06 single point in VASP, after one in r²SCAN+rVV10, 2 runs (12 atoms): 135 to 172 s each on 8 vCPUs (AMD EPYC).", "a crystal's single points in VASP, in r²SCAN+rVV10, r²SCAN, PBEsol and the LDA, with Bader's charges by critic2 (12 atoms): 176 s on 16 vCPUs (AMD EPYC).", "a film's HSE06 single point in VASP, after one in r²SCAN+rVV10 (48 atoms): 3,229 s on 32 vCPUs (AMD EPYC).", "a crystal's HSE06 single point in VASP, after one in r²SCAN+rVV10 (12 atoms): 598 s on 32 vCPUs (AMD EPYC).", "a molecule's r²SCAN+rVV10 relaxation in VASP, and its single points in the other functionals, 2 runs (2 to 3 atoms): 457 to 496 s each on 16 vCPUs (AMD EPYC)."]}